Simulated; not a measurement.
{"reaction": "Zr(OiPr)4 + HF → ZrF(OiPr)3 + iPrOH", "what": "Exchange of OiPr in tetraisopropoxozirconium with HF, in the gas", "ligands": {"OiPr": "isopropoxo"}, "about": "Each species is calculated as one uncharged molecule in vacuum, in its lowest form found, whatever its form in a real solid, liquid or vapour. Molecules are chosen to fill series, and some have never been made.", "series": ["Exchange of OiPr in M(OiPr)4 with HF, in the gas", "Exchange of X in ZrX4 with HF, in the gas", "Exchange of OiPr in Zr(OiPr)4 with a co-reactant, in the gas"], "method": {"program": "The DFT code, in Gaussian basis sets, with all electrons and scalar relativity (X2C).", "structures": "Shapes, conformers and spins were searched with the learned potential OrbMol-v2. The lowest few of each spin were then relaxed in PBE0-D3(BJ), which also gave the harmonic vibrations. That used x2c-TZVPPall on C and H, and the energies' basis on other atoms.", "energies": "Single points on those structures, each with a search for lower electronic states, in x2c-TZVPPall (quadruple zeta from K on) with added diffuse functions, and with no counterpoise correction. Open shells are unrestricted, and so is a singlet where that lowers it. Each species has the spin that is lowest in ωB97M-V, which is the main method. ωB97M(2) is a double hybrid.", "thermal_terms": "An ideal gas at 1 bar, of rigid rotors with PBE0-D3(BJ)'s unscaled harmonic vibrations. The entropy of modes under about 100 cm⁻¹ is damped by Grimme's formula. Only one conformer counts, so entropies and free energies of floppy molecules are rough. All the methods share these terms, and the spin–orbit shift.", "charges_and_bond_orders": "Intrinsic charges and spin populations come from the DFT code's own form of intrinsic atomic orbitals, and bond orders are Wiberg–Mayer indices in similar orbitals.", "spin_orbit_coupling": "Its shift is that of self-consistent two-component PBE0, in a triple-zeta basis with spin–orbit core potentials on heavy atoms. A light degenerate radical has its first-order lowering instead, and a free F, Cl or Br atom has its hydride's shift plus that lowering (an atom's from the DFT code's built-in PBE atom)."}, "check_against_measurements": "This reaction counts as unchecked, as the check had too few cases like it. On 30 measured exchange enthalpies (nearly all the mean, per ligand, of replacing all of a centre's halides, methyls or hydrides with HF or water), ωB97M-V is off by a mean of 5 kJ/mol (11%), and passes the marks that were set beforehand.", "check_of_the_search": "Of 139 random reactions that were searched again, with 2.5 times the effort and other random starts, 0 of 263 species and 2 of 32 saddles came out over 4 kJ/mol lower. The largest fall in a barrier was 41 kJ/mol (13%). The reaction enthalpies moved by a mean of 0.1 kJ/mol (0.04%). That leaves out 1 whose repeat hadn't ended.", "products_less_reactants": {"enthalpy_at_298_K_kJ_per_mol": {"ωB97M-V": -48.2, "PBE0-D3(BJ)": -46.5, "r²SCAN-D4": -51.2, "ωB97M(2)": -44.8}, "agreement": "The 4 values agree on its sign. They span 6 kJ/mol, or 13% of ωB97M-V's.", "its_parts_kJ_per_mol": {"ωB97M-V electronic energy": -51.7, "spin–orbit shift": 0.0, "PBE0-D3(BJ) zero-point energy": 8.9, "heating to 298 K": -5.4}, "PBE0-D3(BJ)_entropy_at_298_K_J_per_mol_K": 28, "ωB97M-V_Gibbs_energy_at_1_bar_kJ_per_mol": {"298 K": -56, "500 K": -65, "700 K": -73}, "D3(BJ)_dispersion's_part_of_PBE0's_value_kJ_per_mol": 7.0}, "barrier": {"path": "One step, in the reactant's spin, in which one molecule of the co-reactant binds to the centre, and passes a hydrogen to the leaving ligand's donor atom. No other mechanism was searched, and one may be faster. Any complex of the two reactants isn't calculated here. Where a Lewis acid meets a base such as NH3 or H2O, the barrier from their complex can be higher by 100 kJ/mol or more.", "search": "It's the lowest found in 48 tries with the learned potential OrbMol-v2, refined in PBE0-D3(BJ). Only the potential's own saddle, which lies close by, was followed downhill to both sides.", "check_against_measurements": "This kind of step is unchecked, as the check had no such case. A check on 9 measured activation energies (of β-hydride elimination from alkyls of B, Al and Ga, and of the decay of SiH4, Si2H6 and GeH4) missed its marks, as only 5 gave a saddle in PBE0. With ωB97M-V added for such saddles, 9 of the same cases give one, and ωB97M-V is off by a mean of 10 kJ/mol (6.3%), and most on Si2H6, whose saddle lies under its products. Its changes between like molecules are 83% off, and too few are clear for a verdict.", "notes": ["The saddle lies below the separate reactants, which first bind to each other."], "from_the_separate_reactants_to_the_saddle_without_tunnelling": {"enthalpy_at_298_K_kJ_per_mol": {"ωB97M-V": -47.0, "PBE0-D3(BJ)": -46.3, "r²SCAN-D4": -56.9, "ωB97M(2)": -43.0}, "agreement": "The 4 values agree on its sign. They span 14 kJ/mol, or 30% of ωB97M-V's.", "its_parts_kJ_per_mol": {"ωB97M-V electronic energy": -44.9, "spin–orbit shift": 0.0, "PBE0-D3(BJ) zero-point energy": 4.2, "heating to 298 K": -6.4}, "PBE0-D3(BJ)_entropy_at_298_K_J_per_mol_K": -167, "ωB97M-V_Gibbs_energy_at_1_bar_kJ_per_mol": {"298 K": 3, "500 K": 37, "700 K": 72}, "D3(BJ)_dispersion's_part_of_PBE0's_value_kJ_per_mol": -12.2}, "saddle_in_PBE0-D3(BJ)": {"imaginary_wavenumber_cm⁻¹": 162, "breaking": [{"bond": "F–H", "length_Å": 1.066, "order": 0.44}, {"bond": "Zr–O", "length_Å": 2.09, "order": 0.56}], "forming": [{"bond": "O–H", "length_Å": 1.293, "order": 0.34}, {"bond": "Zr–F", "length_Å": 2.398, "order": 0.19}], "moving_hydrogen's_intrinsic_charge_e": 0.42, "centre's_intrinsic_charge_e": 1.62, "atoms_Å": "Zr 0.000 0.000 0.000; C -2.667 2.851 -0.504; C -2.067 2.003 -1.609; C -3.129 1.249 -2.387; O -1.145 1.103 -1.074; H -3.215 2.219 0.200; H -3.356 3.593 -0.911; H -1.882 3.372 0.048; H -1.528 2.662 -2.304; H -3.825 1.940 -2.866; H -2.669 0.631 -3.160; H -3.696 0.599 -1.716; C 3.602 -1.179 -1.229; C 3.167 0.172 -0.694; C 3.686 0.423 0.710; O 1.768 0.258 -0.710; H 3.209 -1.335 -2.234; H 4.691 -1.248 -1.269; H 3.225 -1.974 -0.582; H 3.552 0.957 -1.359; H 4.778 0.412 0.730; H 3.344 1.392 1.076; H 3.319 -0.353 1.387; C -2.223 -3.799 -0.820; C -2.274 -2.298 -0.628; C -3.209 -1.892 0.495; O -0.971 -1.812 -0.378; H -1.887 -4.288 0.098; H -3.210 -4.190 -1.073; H -1.531 -4.059 -1.622; H -2.617 -1.831 -1.558; H -2.880 -2.330 1.441; H -3.227 -0.806 0.608; H -4.228 -2.229 0.296; C -0.702 -0.230 3.913; C -0.287 1.001 3.130; C -1.248 2.158 3.325; O -0.202 0.683 1.771; H -0.009 -1.051 3.724; H -1.703 -0.546 3.610; H -0.716 -0.023 4.985; H 0.712 1.311 3.464; H -2.250 1.873 2.998; H -1.296 2.448 4.377; H -0.930 3.023 2.742; F 0.810 -2.033 0.982; H -0.067 -2.273 0.425"}}, "rates": {"method": "Transition-state theory for this one path, with no tunnelling or recrossing, for a free precursor molecule in 100 Pa of the co-reactant. It's capped where the step or its reverse would outrun the collisions of hard spheres 5 Å across. Where the two bind by over about 90 kJ/mol, most of the precursor can be held as their complex, and reacts more slowly than this. It's the forward rate alone, in the high-pressure limit, so a small molecule at a reactor's pressure can be far slower, and a surface far faster. The rates aren't checked against measurements, and an error of 10 kJ/mol changes one 8-fold at 300 °C. The methods share their entropies, whose error can be tenfold too, and isn't in the spread.", "200 °C": {"log10_of_the_rate_per_s": {"ωB97M-V": 6.4, "PBE0-D3(BJ)": 6.3, "r²SCAN-D4": 6.9, "ωB97M(2)": 6.0}, "spread_across_methods_in_powers_of_ten": 1.0, "at the cap that the reactants' meeting sets": ["r²SCAN-D4"], "in_ωB97M-V": {"set_by": "the saddle", "ΔH_kJ_per_mol": -49, "log10_of_the_prefactor_of_exp(−ΔH/RT)_per_s": 1.0}}, "300 °C": {"log10_of_the_rate_per_s": {"ωB97M-V": 5.5, "PBE0-D3(BJ)": 5.5, "r²SCAN-D4": 6.4, "ωB97M(2)": 5.2}, "spread_across_methods_in_powers_of_ten": 1.3, "in_ωB97M-V": {"set_by": "the saddle", "ΔH_kJ_per_mol": -49, "log10_of_the_prefactor_of_exp(−ΔH/RT)_per_s": 1.1}}, "400 °C": {"log10_of_the_rate_per_s": {"ωB97M-V": 4.9, "PBE0-D3(BJ)": 4.9, "r²SCAN-D4": 5.7, "ωB97M(2)": 4.6}, "spread_across_methods_in_powers_of_ten": 1.1, "in_ωB97M-V": {"set_by": "the saddle", "ΔH_kJ_per_mol": -49, "log10_of_the_prefactor_of_exp(−ΔH/RT)_per_s": 1.1}}}, "species": [{"species": "Zr(OiPr)4", "name": "tetraisopropoxozirconium", "formula": "C12H28O4Zr", "spin": "singlet", "starts_relaxed": {"by the learned potential": 48, "by DFT, until clearly higher": 2}, "in_PBE0-D3(BJ)": {"bonds_to_the_centre": [{"ligand": "OiPr", "count": 4, "distances_Å": {"Zr–O": 1.925}, "bond_order": 0.96, "relaxed_force_constant_N_per_m": 365, "ligand's_intrinsic_charge_e": -0.4}], "angles_degrees": {"O–Zr–O": [109, 110]}, "centre's_charge_e": {"intrinsic": 1.58, "Bader": 2.64}, "dipole_moment_D": 0.3, "highest_filled_level_eV": -7.37, "orbital_gap_eV": 7.09, "zero_point_energy_kJ_per_mol": 1026.6, "entropy_at_298_K_J_per_mol_K": 734, "strongest_harmonic_infrared_bands_[cm⁻¹,km/mol]": [[561, 245], [1048, 629], [1181, 274], [1203, 1596], [3125, 256]], "atoms_Å": "Zr 0.000 0.000 0.000; C -1.900 3.498 -0.674; C -1.552 2.406 -1.668; C -2.788 1.805 -2.311; O -0.813 1.406 -1.033; H -2.528 3.093 0.123; H -2.440 4.312 -1.161; H -0.994 3.905 -0.222; H -0.922 2.839 -2.457; H -3.352 2.564 -2.856; H -2.509 1.013 -3.007; H -3.437 1.375 -1.545; C 4.011 -0.273 0.479; C 3.213 -0.122 -0.803; C 3.539 1.171 -1.526; O 1.848 -0.177 -0.520; H 3.752 -1.206 0.982; H 5.083 -0.277 0.273; H 3.791 0.555 1.157; H 3.454 -0.964 -1.466; H 4.594 1.208 -1.804; H 2.938 1.264 -2.432; H 3.321 2.026 -0.881; C -2.673 -2.506 -1.709; C -1.609 -2.823 -0.675; C -0.616 -3.854 -1.178; O -0.938 -1.655 -0.312; H -2.209 -2.116 -2.618; H -3.244 -3.400 -1.969; H -3.364 -1.753 -1.327; H -2.102 -3.222 0.223; H -0.115 -3.485 -2.076; H 0.143 -4.053 -0.420; H -1.117 -4.793 -1.421; C -1.173 2.057 3.278; C -0.121 0.969 3.166; C 1.261 1.472 3.538; O -0.106 0.455 1.869; H -2.154 1.669 2.999; H -0.928 2.885 2.608; H -1.230 2.442 4.298; H -0.391 0.151 3.849; H 1.549 2.295 2.879; H 1.283 1.831 4.569; H 1.998 0.674 3.432"}}, {"species": "HF", "name": "hydrogen fluoride", "formula": "HF", "smiles": "F", "spin": "singlet"}, {"species": "ZrF(OiPr)3", "name": "fluorotriisopropoxozirconium", "formula": "C9H21FO3Zr", "spin": "singlet", "starts_relaxed": {"by the learned potential": 48, "by DFT, until clearly higher": 2}, "in_PBE0-D3(BJ)": {"bonds_to_the_centre": [{"ligand": "F", "count": 1, "distances_Å": {"Zr–F": 1.93}, "bond_order": 0.75, "relaxed_force_constant_N_per_m": 345, "ligand's_intrinsic_charge_e": -0.55}, {"ligand": "OiPr", "count": 3, "distances_Å": {"Zr–O": 1.916}, "bond_order": 0.99, "relaxed_force_constant_N_per_m": 378, "ligand's_intrinsic_charge_e": -0.38}], "angles_degrees": {"F–Zr–O": [109, 110], "O–Zr–O": [109, 110]}, "centre's_charge_e": {"intrinsic": 1.67, "Bader": 2.67}, "dipole_moment_D": 3.29, "highest_filled_level_eV": -7.74, "orbital_gap_eV": 7.41, "zero_point_energy_kJ_per_mol": 776.4, "entropy_at_298_K_J_per_mol_K": 632, "strongest_harmonic_infrared_bands_[cm⁻¹,km/mol]": [[625, 212], [1047, 371], [1179, 367], [1197, 654], [3130, 181]], "atoms_Å": "Zr 0.000 0.000 0.000; F 1.638 1.021 0.010; C -1.910 -0.865 3.420; C -1.867 0.460 2.684; C -3.240 0.891 2.204; O -0.990 0.371 1.598; H -2.545 -0.798 4.306; H -0.908 -1.161 3.735; H -2.311 -1.645 2.768; H -1.474 1.227 3.363; H -3.659 0.135 1.536; H -3.922 1.021 3.047; H -3.177 1.834 1.660; C -2.415 -0.660 -3.120; C -1.993 0.678 -2.544; C -3.171 1.467 -2.006; O -1.050 0.484 -1.529; H -3.115 -0.525 -3.947; H -1.547 -1.209 -3.488; H -2.903 -1.264 -2.350; H -1.509 1.265 -3.336; H -3.674 0.903 -1.217; H -3.895 1.673 -2.798; H -2.836 2.418 -1.589; C -0.727 -3.819 -0.848; C 0.450 -3.269 -0.065; C 0.474 -3.777 1.363; O 0.413 -1.870 -0.070; H -0.729 -3.423 -1.865; H -1.665 -3.534 -0.366; H -0.684 -4.908 -0.901; H 1.379 -3.575 -0.564; H -0.442 -3.485 1.882; H 0.553 -4.865 1.387; H 1.324 -3.357 1.903"}}, {"species": "iPrOH", "name": "isopropanol", "formula": "C3H8O", "smiles": "CC(C)O", "spin": "singlet"}], "run_times": ["search over shapes, conformers and spins, with the learned potential OrbMol-v2, 4 runs (2 to 45 atoms): 10 to 540 s each on 4 vCPUs (AMD EPYC).", "PBE0-D3(BJ) relaxations and vibrations, in the DFT code, 2 runs (35 to 45 atoms): 768 to 1,026 s each on 16 vCPUs (AMD EPYC).", "single points in four functionals, with PBE0's charges and bond orders, in the DFT code, 2 runs (35 to 45 atoms): 242 to 390 s each on 16 vCPUs (AMD EPYC).", "PBE0-D3(BJ) relaxations and vibrations, in the DFT code, 2 runs (2 to 12 atoms): 4 to 21 s each on 4 vCPUs (AMD EPYC).", "single points in four functionals, with PBE0's charges and bond orders, in the DFT code, 2 runs (2 to 12 atoms): 9 to 40 s each on 4 vCPUs (AMD EPYC).", "PBE0 single points without and with spin–orbit coupling, in the DFT code, 3 runs (35 to 47 atoms): 38 to 58 s each on 16 vCPUs (AMD EPYC).", "PBE0 single points without and with spin–orbit coupling, in the DFT code, 2 runs (2 to 12 atoms): 3 to 5 s each on 4 vCPUs (AMD EPYC).", "search for the saddle point, with the learned potential OrbMol-v2 (47 atoms): 1,871 s on 4 vCPUs (AMD EPYC).", "PBE0-D3(BJ) saddle search and vibrations, in the DFT code (47 atoms): 365 s on 32 vCPUs (AMD EPYC).", "single points in four functionals, with PBE0's charges and bond orders, in the DFT code (47 atoms): 239 s on 32 vCPUs (AMD EPYC)."]}